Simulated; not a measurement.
{"formula": "Ti4O7", "space_group": "C2/m", "property": "altermagnetism and spin splitting", "method": {"name": "r²SCAN+U (U = 1.4 eV on Ti)", "program": "dft", "known_error": "Its classing of a given order agreed with a second analysis for all 137 antiferromagnets in our tests, so it is as sure as the calculated order and structure."}, "notes": ["The remaining notes are on the crystal's structure and ground state.", "r²SCAN+U can choose the wrong magnetic order, or give one to a crystal that really has none.", "A U can give moments to a compound with one d electron that really has none, as it does the metal SrVO₃, and VO₂, whose ions really pair."], "values": {"is_altermagnet": false, "largest_spin_moment_within_a_sphere_μB": 0.7}, "structure": {"cell": {"a": 6.264, "b": 8.854, "c": 5.105, "beta": 99.63}, "sites": [["Ti", "4g", 0, 0.313, 0], ["Ti", "4i", 0.2576, 0, 0.392], ["O", "2c", 0, 0, 0.5], ["O", "4i", 0.4313, 0, 0.7355], ["O", "8j", 0.2308, 0.1732, 0.1913]], "relaxed_in": "r²SCAN+U (U = 1.4 eV on Ti)", "starting_structure": "a calculated one from the Alexandria database"}, "ground_state": {"method": "r²SCAN+U", "program": "dft", "energy_above_hull_meV_per_atom": 43, "magnetic_order": "antiferromagnetic"}, "notes_on_the_results": {"notes": ["In the calculated order, spins are opposed in all of the Ti1–Ti1 pairs at 3.32 Å. An element's sites are numbered as they come in the structure. The real crystal's pattern can be another.", "It isn't an altermagnet, since an inversion takes one spin's atoms to the other's, which makes the two spins' bands the same at every k-point. None of the orders that were searched is one.", "The remaining notes are on the crystal's structure and ground state.", "Another structure of this formula, one from the Materials Project in space group P1, lies 39 meV per atom below the crystal."]}}